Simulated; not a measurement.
{"material": "amorphous Sn₅₂Ga₂₈In₂₀ oxide", "nominal_atomic_percent": {"Ga": 10.14, "In": 7.25, "O": 63.77, "Sn": 18.84}, "how_its_cells_were_made": "The learned potential PET-MAD-S 1.6 cooled 6 melts of about 101 atoms (starting temperature 3300 to 3900 K) at 73 to 85 K/ps, with its pressure corrected to DFT's, to 45% of their starting temperature, and then to 300 K in a few ps. VASP, in r²SCAN+rVV10 without spin, then relaxed each glass's atoms and volume at 0 K. Springs kept the hot anions from pairing. So fast a quench leaves more disorder than a real glass has, and the composition may really crystallise or unmix.", "cell": "Number 2 of 6. One cell's values scatter about the glass's.", "atoms_in_the_cell": {"Ga": 11, "In": 7, "O": 65, "Sn": 19}, "structure": {"method": "A learned potential's quench, last relaxed in r²SCAN+rVV10 by our DFT code.", "cubic_cell_side_angstrom": 10.847, "positions_angstrom": {"Ga": [[5.34, 10.44, 0.39], [1.73, 5.83, 6.02], [4.99, 2.64, 6.52], [1.28, 2.15, 10.06], [0.13, 6.47, 2.71], [1.35, 3.14, 7.05], [2.89, 1.3, 1.58], [5.02, 6.26, 6.51], [7.65, 0.5, 5.63], [2.65, 4.31, 1.0], [9.9, 3.91, 4.69]], "In": [[4.63, 5.57, 3.64], [8.28, 9.65, 2.69], [2.9, 8.39, 4.47], [2.92, 0.4, 6.65], [4.12, 2.74, 9.6], [6.2, 3.05, 1.24], [0.45, 0.31, 4.32]], "O": [[8.37, 8.69, 9.34], [5.1, 5.03, 7.81], [2.94, 4.85, 2.79], [1.66, 4.98, 7.66], [9.55, 8.94, 1.05], [10.44, 6.21, 1.0], [10.24, 3.62, 6.46], [0.17, 10.62, 9.47], [5.57, 4.14, 10.42], [0.11, 2.29, 3.87], [7.01, 2.21, 5.89], [8.21, 4.9, 5.3], [0.23, 2.4, 8.55], [9.43, 0.51, 2.0], [5.58, 2.13, 8.21], [10.06, 9.54, 4.08], [4.67, 0.94, 5.69], [8.22, 8.17, 5.83], [1.33, 7.54, 5.5], [4.5, 7.0, 1.97], [10.81, 7.3, 9.27], [2.01, 4.0, 5.48], [6.18, 1.26, 10.74], [3.5, 6.4, 5.43], [7.88, 3.95, 8.57], [5.58, 10.02, 9.34], [10.79, 9.43, 7.22], [7.63, 6.28, 0.08], [1.33, 8.91, 0.11], [5.09, 3.95, 5.21], [7.01, 10.58, 4.11], [6.05, 2.0, 3.06], [1.31, 0.28, 2.02], [4.59, 9.28, 3.92], [10.18, 4.82, 9.31], [10.36, 6.42, 6.63], [8.69, 1.27, 8.84], [5.44, 7.09, 9.96], [8.7, 3.19, 3.45], [6.68, 9.41, 1.1], [5.38, 7.98, 7.34], [3.02, 1.76, 3.46], [9.73, 7.01, 3.96], [2.88, 9.83, 8.18], [4.36, 0.2, 1.81], [7.2, 10.41, 7.23], [10.54, 1.86, 0.11], [0.3, 4.88, 3.69], [1.69, 7.62, 2.78], [8.42, 3.19, 0.73], [7.45, 7.59, 2.67], [7.64, 6.39, 7.88], [2.13, 3.84, 10.01], [4.0, 8.98, 0.11], [2.1, 10.19, 5.05], [1.03, 1.29, 6.45], [5.96, 6.59, 4.96], [3.17, 2.46, 7.55], [6.38, 4.71, 2.78], [2.35, 6.04, 0.29], [2.73, 1.16, 10.44], [9.44, 0.64, 5.87], [1.16, 3.22, 1.66], [3.92, 2.93, 1.02], [2.53, 7.36, 8.78]], "Sn": [[6.21, 7.47, 1.04], [6.46, 5.42, 9.25], [1.15, 8.92, 8.85], [2.74, 7.82, 1.12], [9.16, 5.08, 7.38], [1.86, 3.38, 3.62], [9.32, 7.38, 10.65], [7.38, 8.41, 7.66], [10.3, 8.2, 5.6], [4.26, 8.48, 8.98], [9.93, 2.46, 2.0], [7.81, 6.7, 4.39], [4.98, 0.37, 3.75], [9.25, 3.04, 9.76], [10.32, 0.61, 7.64], [1.25, 5.71, 9.44], [6.85, 3.41, 4.3], [10.85, 10.43, 0.71], [6.77, 0.72, 8.85]]}}, "density": {"method": "The volume that VASP's r²SCAN+rVV10 gave after the learned potential's quench.", "known_error": "It was 4% from the measured density (root mean square) in 45 oxide glasses and dense films.", "g_per_cm3": 6.33}, "thermal_conductivity": {"method": "Calculated by the harmonic theory of Allen and Feldman, in r²SCAN+rVV10 without spin, by our plane-wave PAW DFT code. That relaxed the cell's atoms again at its volume, to 0.003 eV/Å, and found its force constants by perturbation theory, at 500 eV and Γ. They were interpolated to 4×4×4 wavevectors, with the long-ranged forces of the Born charges. A mode's diffusivity sums its couplings to the others by the heat flux, and we gave that sum's delta function a Gaussian's standard deviation of 1 meV, which is four spacings of the lower half of the modes. The modes have Bose–Einstein statistics, and the structure is frozen at every temperature. Anharmonicity, the long free paths of sound waves, any electrons' heat and a film's interfaces are left out.", "known_error": "It usually reads low, and it failed its check on films. For about 55 bulk oxide glasses at room temperature, it gave a median 0.8 of the measured value, and 0.65 to 1.1 for eight in ten. About a quarter of those were measured as diffusivities, which we multiplied by our own heat capacities. For 19 oxide and nitride films the median was 0.8 too, but that range was 0.5 to 1.6, and it predicted the changes between one laboratory's films no better than assuming none. In–Zn and In–Ga–Zn oxides read 0.45 to 0.75, and no oxide of Hf or Zr could be checked. Other temperatures are nearly unchecked, and the cold values can be much lower still, as Si₃N₄'s was at 100 K.", "at_300_k_w_per_m_k": 0.831, "along_x_y_and_z_at_300_k_w_per_m_k": [0.783, 0.786, 0.923], "by_temperature_w_per_m_k": {"100 K": 0.462, "150 K": 0.609, "200 K": 0.71, "250 K": 0.781, "300 K": 0.831, "400 K": 0.893, "500 K": 0.927, "600 K": 0.947}}, "dielectric_response": {"method": "Perturbation theory in r²SCAN+rVV10 by our DFT code, on a shifted 2×2×2 mesh, with the ions' part from the harmonic modes at Γ. One soft mode can dominate that part in a cell.", "known_error": "These weren't themselves checked against measurements. In 356 oxide cells both constants were a median 2% above those of a method in VASP, whose static constant erred by about 25% against measured oxides. That one was 1.6 to 1.8 times too high for five of nine films with much La or Zr, and only 0.4 to 0.6 of the four highest measured constants, those of Nb₂O₅, SrTa₂O₆, LaLuO₃ and a bismuth borate.", "electronic_dielectric_constant": 4.19, "static_dielectric_constant": 17.4, "mean_born_charges_e": {"Ga": 3.06, "In": 3.39, "O": -2.07, "Sn": 4.06}}, "run_times": ["r²SCAN+rVV10 relaxation, perturbation theory with a field and Allen–Feldman sums in our DFT code (102 atoms): 684 s on 16 vCPUs (AMD EPYC)."]}